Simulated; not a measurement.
{"formula": "SiO2", "space_group": "C2/c", "property": "point defect", "of": {"defect": "interstitial Si"}, "method": {"name": "DD-RSH-CAM supercell at one k-point, with the atoms held where r²SCAN left them after a search in PBEsol, and corrected for its size", "program": "VASP 6.6.1, with our DFT code for the band gap and the permittivities, and pydefect 0.10.1 for the correction", "known_error": "This sort of defect wasn't checked systematically, but donors' levels deeper than 0.1 eV were 0.4 eV from measured ones on average, and anion vacancies' 0.2 eV."}, "notes": ["Charges from +4 to −2 were calculated, in a supercell of 72 atoms whose images lie 9.7 Å apart. There, at one mean-value k-point, away from Γ, VASP relaxed 30 defect structures with PBEsol, and then, with r²SCAN, the best at each charge that the defect held. A relaxation stops, often at its first step in the second functional, once it is predicted to gain under 4 meV more in the first or 8 meV in the second, and that gain is counted. One that runs out of steps may have up to 50 meV left. The size correction (after Kumagai and Oba) uses a static permittivity of 4.2 to 4.6 by axis.", "Each charge's spin was chosen at a k-point that splits degenerate levels, and in PBEsol unless another came close there, so a higher one may be the true one. Only its likeliest places were calculated, so a lower one may have been missed. Only the nearest neighbours are listed, so longer bonds may be left out.", "In our tests on nine oxides of Zn, Cd or main-group metals, DD-RSH-CAM's gap was always wider than the measured one, by 0.7 eV on average. So this gap may be too wide, and levels may lie nearer one edge or both than is given.", "The remaining notes are on the crystal's structure and ground state.", "The gap in r²SCAN is typically 20 to 30% too narrow, by our tests."], "caution": "Some of these results are doubtful; see the notes after them.", "values": {"host_band_gap_eV": 10.88, "stable_charges": [4, 2, 0, -1, -2], "transition_levels": [{"charges": "+4/+2", "above_valence_band_eV": 3.48, "below_conduction_band_eV": 7.4}, {"charges": "+2/0", "above_valence_band_eV": 6.14, "below_conduction_band_eV": 4.74}, {"charges": "0/-1", "above_valence_band_eV": 7.64, "below_conduction_band_eV": 3.24}, {"charges": "-1/-2", "above_valence_band_eV": 8.6, "below_conduction_band_eV": 2.28}]}, "structure": {"cell": {"a": 13.786, "b": 4.867, "c": 8.708, "beta": 128.84}, "sites": [["Si", "4e", 0, 0.0317, 0.25], ["Si", "8f", 0.1666, 0.2518, 0.1533], ["O", "8f", 0.0638, 0.2249, 0.1853], ["O", "8f", 0.1059, 0.1607, 0.9315], ["O", "8f", 0.2121, 0.4331, 0.6867]], "relaxed_in": "r²SCAN", "starting_structure": "a measured one from the Crystallography Open Database"}, "ground_state": {"method": "r²SCAN", "program": "our DFT code", "energy_above_hull_meV_per_atom": 0, "magnetic_order": "none"}, "notes_on_the_results": {"notes": ["VASP then ran DD-RSH-CAM on seven of the defect's structures and on the perfect cell, with the atoms held. Those are the states that were stable in r²SCAN or might become so, and the hybrid hasn't tested any other charge. The valence-band top is the perfect cell's highest level, moved by r²SCAN's step from its k-point to the true top, and the gap of 10.9 eV is DD-RSH-CAM's by our DFT code. DD-RSH-CAM's share of exact exchange falls from 100% at short range to 42% at long range, which is the inverse of the crystal's electronic permittivity, and is half way between at 0.3 Å.", "As the Fermi level rises through the gap, the defect's charge goes from +4 to +2, then 0, then −1, then −2. (+4/+2) lies 3.48 eV above the valence-band top and 7.40 eV below the conduction-band bottom. It takes more than one electron at once (negative U), and there the charge +3 lies 0.21 eV higher. (+2/0) lies 6.14 eV above the valence-band top and 4.74 eV below the conduction-band bottom. It takes more than one electron at once (negative U), and there the charge +1 lies 0.16 eV higher. (0/−1) lies 7.64 eV above the valence-band top and 3.24 eV below the conduction-band bottom. (−1/−2) lies 8.60 eV above the valence-band top and 2.28 eV below the conduction-band bottom.", "Counting from the valence-band top, the study from r²SCAN's energies, in HSE06's gap of 7.8 eV, has (+4/+2) at 1.40 eV; (+2/0) at 4.08 eV; (0/−1) at 5.39 eV; (−1/−2) at 6.39 eV. That puts (+4/+2) 6.37 eV, (+2/0) 3.70 eV, (0/−1) 2.38 eV and (−1/−2) 1.39 eV below HSE06's conduction-band bottom.", "At a charge of +2, it has 3 O at 1.85 to 2.09 Å. At a charge of 0, it has 1 O at 1.66 Å, and one O atom has moved 1.3 Å off its site. At a charge of +4, it has 4 O at 1.67 Å. At a charge of −1, with one unpaired electron and 72% of the atoms' spin on one Si, it has 1 O at 1.65 Å, and one O atom has moved 2.2 Å off its site. At a charge of −2, it has 1 O at 1.74 Å, and one O atom has moved 2.2 Å off its site.", "At a charge of 0, DD-RSH-CAM leaves a force of 1.3 eV/Å, net of any in the perfect cell, on an atom, so that state might gain up to some tenths of an eV by relaxing.", "At a charge of −2 at least one starting structure didn't settle, or rearranged the whole cell, and is left out.", "Another form of this crystal is 2 meV per atom lower, so this one may be unstable to a distortion that this supercell can't hold."]}, "run_times": {"this_property": ["Our DFT code, r²SCAN DFPT permittivity and Born charges with their ground state (18 atoms, 45 k-points, further k-points of its own for the field's response): 10 s on 16 vCPUs (AMD EPYC).", "Our DFT code, RPA@r²SCAN dielectric matrix at one q-point with its ground state (18 atoms, 3 k-points, 949 empty bands, 150 eV screening cutoff): 20 s on 16 vCPUs (AMD EPYC).", "Our DFT code, DD-RSH-CAM single point (18 atoms, 30 k-points): 44 s on 16 vCPUs (AMD EPYC).", "Our DFT code, DD-RSH-CAM's screened stand-in single point with band energies (18 atoms, 30 k-points, bands at 1 k-point): 47 s on 16 vCPUs (AMD EPYC).", "Our DFT code, r²SCAN single point (18 atoms, 45 k-points): 8 s on 4 vCPUs (AMD EPYC).", "Our DFT code, HSE06 single point with band energies (18 atoms, 30 k-points, bands at 1 k-point): 49 s on 16 vCPUs (AMD EPYC).", "Our DFT code, r²SCAN single point with band energies (18 atoms, 108 k-points, bands at 4 k-points): 11 s on 4 vCPUs (AMD EPYC).", "Our DFT code, r²SCAN DFPT Γ-point phonons, permittivity and Born charges with their ground state (18 atoms, 45 k-points, further k-points of its own for the field's response): 22 s on 16 vCPUs (AMD EPYC).", "pydefect, finite-size charge corrections, 36 runs: 2 to 5 s each on 4 vCPUs (Intel Xeon), summing to 91 s.", "Its runs, timed or not, include those on the perfect crystal, and the semilocal search for the defect's structures."]}}